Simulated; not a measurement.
{"formula": "Na2Be2Si3O9", "space_group": "Pnma", "property": "infrared spectrum", "method": {"name": "r²SCAN, from the harmonic vibrations at Γ and the Born charges", "program": "dft", "known_error": "In our tests of r²SCAN on 200 measured infrared and Raman lines of 41 crystals, half of the frequencies were within 1.6% and nine in ten within 7%, soft ones worst, but no intensity was compared with a measurement."}, "notes": ["By symmetry, the optical modes are 27Ag + 21B1g + 27B2g + 21B3g, seen in Raman spectra alone; 26B1u + 20B2u + 26B3u, seen in infrared spectra alone; and 21Au, seen in neither.", "Only a few kinds of bond are examined in naming a mode's motion, so it may also stretch others.", "The lines are at their harmonic, transverse frequencies. Stability away from Γ wasn't calculated. Intensities are areas, averaged over directions and for a mole of the formula as it's written. A relative one has the largest as 100, and is null where symmetry forbids the line. Brackets give the direction of the field that is absorbed. Only the main shares of the kinetic energy are given.", "The remaining notes are on the crystal's structure and ground state.", "The gap in r²SCAN is typically 20 to 30% too narrow, by our tests."], "caution": "Some of these results are doubtful; see the notes after them.", "structure": {"cell": {"a": 11.758, "b": 9.42, "c": 6.812}, "sites": [["Na", "8d", 0.1509, 0.0306, 0.1536], ["Be", "8d", 0.0697, 0.0591, 0.5945], ["Si", "4c", 0.0037, 0.25, 0.9007], ["Si", "4c", 0.2541, 0.25, 0.4741], ["Si", "4c", 0.4375, 0.25, 0.1701], ["O", "4c", 0.0261, 0.25, 0.1416], ["O", "4c", 0.3066, 0.25, 0.2488], ["O", "4c", 0.3639, 0.25, 0.6232], ["O", "8d", 0.0406, 0.6092, 0.545], ["O", "8d", 0.0534, 0.1034, 0.8184], ["O", "8d", 0.1875, 0.1031, 0.498]], "relaxed_in": "r²SCAN", "starting_structure": "a calculated one from the Materials Project"}, "values": {"infrared_active_lines": 72, "strongest_line_cm-1": 1005, "its_intensity_km_per_mol": 915, "total_intensity_km_per_mol": 10724, "highest_polar_longitudinal_frequency_cm-1": 1163, "lines": [{"frequency_cm-1": 18, "symmetry": "Au", "relative_intensity": null, "raman_active": false, "kinetic_energy": "O 85%"}, {"frequency_cm-1": 57, "symmetry": "B2u (∥ b)", "relative_intensity": 0, "raman_active": false, "kinetic_energy": "O 82%, Na 15%"}, {"frequency_cm-1": 68, "symmetry": "B1g", "relative_intensity": null, "raman_active": true, "kinetic_energy": "Na 68%, O 30%"}, {"frequency_cm-1": 70, "symmetry": "Au", "relative_intensity": null, "raman_active": false, "kinetic_energy": "Na 78%"}, {"frequency_cm-1": 78, "symmetry": "B3g", "relative_intensity": null, "raman_active": true, "kinetic_energy": "Na 71%, O 23%"}, {"frequency_cm-1": 86, "symmetry": "Ag", "relative_intensity": null, "raman_active": true, "kinetic_energy": "Na 97%"}, {"frequency_cm-1": 87, "symmetry": "B2u (∥ b)", "relative_intensity": 3, "raman_active": false, "kinetic_energy": "Na 91%"}, {"frequency_cm-1": 96, "symmetry": "B1g", "relative_intensity": null, "raman_active": true, "kinetic_energy": "O 61%, Na 32%"}, {"frequency_cm-1": 96, "symmetry": "B3u (∥ a)", "relative_intensity": 0, "raman_active": false, "kinetic_energy": "O 61%, Si 32%"}, {"frequency_cm-1": 96, "symmetry": "B1u (∥ c)", "relative_intensity": 3, "raman_active": false, "kinetic_energy": "Na 52%, O 34%"}, {"frequency_cm-1": 102, "symmetry": "B2g", "relative_intensity": null, "raman_active": true, "kinetic_energy": "Na 69%, O 20%"}, {"frequency_cm-1": 107, "symmetry": "Au", "relative_intensity": null, "raman_active": false, "kinetic_energy": "Na 81%, O 16%"}, {"frequency_cm-1": 107, "symmetry": "B3g", "relative_intensity": null, "raman_active": true, "kinetic_energy": "Na 56%, O 34%"}, {"frequency_cm-1": 108, "symmetry": "B3u (∥ a)", "relative_intensity": 14, "raman_active": false, "kinetic_energy": "Na 86%"}, {"frequency_cm-1": 110, "symmetry": "B1g", "relative_intensity": null, "raman_active": true, "kinetic_energy": "Na 52%, O 38%"}, {"frequency_cm-1": 110, "symmetry": "B1u (∥ c)", "relative_intensity": 0, "raman_active": false, "kinetic_energy": "Na 56%, O 29%"}, {"frequency_cm-1": 114, "symmetry": "B3g", "relative_intensity": null, "raman_active": true, "kinetic_energy": "O 65%, Si 18%, Na 16%"}, {"frequency_cm-1": 117, "symmetry": "B1g", "relative_intensity": null, "raman_active": true, "kinetic_energy": "O 65%, Si 21%"}, {"frequency_cm-1": 119, "symmetry": "Au", "relative_intensity": null, "raman_active": false, "kinetic_energy": "O 46%, Na 28%, Si 20%"}, {"frequency_cm-1": 119, "symmetry": "Ag", "relative_intensity": null, "raman_active": true, "kinetic_energy": "Na 63%, O 21%, Si 16%"}, {"frequency_cm-1": 123, "symmetry": "B2g", "relative_intensity": null, "raman_active": true, "kinetic_energy": "Na 41%, O 37%, Si 21%"}, {"frequency_cm-1": 124, "symmetry": "B1u (∥ c)", "relative_intensity": 6, "raman_active": false, "kinetic_energy": "Na 84%"}, {"frequency_cm-1": 129, "symmetry": "B3u (∥ a)", "relative_intensity": 2, "raman_active": false, "kinetic_energy": "Na 93%"}, {"frequency_cm-1": 130, "symmetry": "B2u (∥ b)", "relative_intensity": 1, "raman_active": false, "kinetic_energy": "Na 84%"}, {"frequency_cm-1": 135, "symmetry": "B1g", "relative_intensity": null, "raman_active": true, "kinetic_energy": "O 48%, Na 42%"}, {"frequency_cm-1": 136, "symmetry": "B3g", "relative_intensity": null, "raman_active": true, "kinetic_energy": "Na 70%, O 27%"}, {"frequency_cm-1": 140, "symmetry": "B2g", "relative_intensity": null, "raman_active": true, "kinetic_energy": "Na 61%, O 24%, Si 15%"}, {"frequency_cm-1": 142, "symmetry": "Ag", "relative_intensity": null, "raman_active": true, "kinetic_energy": "O 38%, Na 36%, Si 24%"}, {"frequency_cm-1": 143, "symmetry": "B2u (∥ b)", "relative_intensity": 1, "raman_active": false, "kinetic_energy": "O 76%"}, {"frequency_cm-1": 144, "symmetry": "B3g", "relative_intensity": null, "raman_active": true, "kinetic_energy": "O 69%, Na 17%"}, {"frequency_cm-1": 147, "symmetry": "Ag", "relative_intensity": null, "raman_active": true, "kinetic_energy": "Na 43%, O 34%, Si 23%"}, {"frequency_cm-1": 157, "symmetry": "Au", "relative_intensity": null, "raman_active": false, "kinetic_energy": "O 62%, Na 29%"}, {"frequency_cm-1": 163, "symmetry": "Au", "relative_intensity": null, "raman_active": false, "kinetic_energy": "Na 62%, O 28%"}, {"frequency_cm-1": 165, "symmetry": "B2g", "relative_intensity": null, "raman_active": true, "kinetic_energy": "O 39%, Na 36%, Si 24%"}, {"frequency_cm-1": 169, "symmetry": "B2u (∥ b)", "relative_intensity": 10, "raman_active": false, "kinetic_energy": "Na 72%, O 24%"}, {"frequency_cm-1": 171, "symmetry": "B3g", "relative_intensity": null, "raman_active": true, "kinetic_energy": "O 52%, Na 43%"}, {"frequency_cm-1": 173, "symmetry": "B1g", "relative_intensity": null, "raman_active": true, "kinetic_energy": "Na 91%"}, {"frequency_cm-1": 177, "symmetry": "Ag", "relative_intensity": null, "raman_active": true, "kinetic_energy": "O 39%, Na 35%, Si 24%"}, {"frequency_cm-1": 185, "symmetry": "B1u (∥ c)", "relative_intensity": 5, "raman_active": false, "kinetic_energy": "Na 83%"}, {"frequency_cm-1": 185, "symmetry": "B2g", "relative_intensity": null, "raman_active": true, "kinetic_energy": "Na 75%, O 17%"}, {"frequency_cm-1": 192, "symmetry": "B3u (∥ a)", "relative_intensity": 1, "raman_active": false, "kinetic_energy": "O 51%, Si 27%, Na 21%"}, {"frequency_cm-1": 196, "symmetry": "Au", "relative_intensity": null, "raman_active": false, "kinetic_energy": "O 69%, Na 17%"}, {"frequency_cm-1": 197, "symmetry": "B3u (∥ a)", "relative_intensity": 0, "raman_active": false, "kinetic_energy": "Na 79%"}, {"frequency_cm-1": 197, "symmetry": "B2g", "relative_intensity": null, "raman_active": true, "kinetic_energy": "O 54%, Si 30%"}, {"frequency_cm-1": 197, "symmetry": "B1u (∥ c)", "relative_intensity": 0, "raman_active": false, "kinetic_energy": "O 55%, Si 35%"}, {"frequency_cm-1": 202, "symmetry": "B2u (∥ b)", "relative_intensity": 0, "raman_active": false, "kinetic_energy": "O 82%"}, {"frequency_cm-1": 208, "symmetry": "Ag", "relative_intensity": null, "raman_active": true, "kinetic_energy": "O 53%, Si 23%, Na 22%"}, {"frequency_cm-1": 209, "symmetry": "B3g", "relative_intensity": null, "raman_active": true, "kinetic_energy": "O 68%, Na 22%"}, {"frequency_cm-1": 223, "symmetry": "Au", "relative_intensity": null, "raman_active": false, "kinetic_energy": "O 92%"}, {"frequency_cm-1": 224, "symmetry": "B1g", "relative_intensity": null, "raman_active": true, "kinetic_energy": "O 95%"}, {"frequency_cm-1": 243, "symmetry": "B2u (∥ b)", "relative_intensity": 1, "raman_active": false, "kinetic_energy": "O 84%"}, {"frequency_cm-1": 244, "symmetry": "B3g", "relative_intensity": null, "raman_active": true, "kinetic_energy": "O 97%"}, {"frequency_cm-1": 253, "symmetry": "Au", "relative_intensity": null, "raman_active": false, "kinetic_energy": "O 83%"}, {"frequency_cm-1": 257, "symmetry": "B1g", "relative_intensity": null, "raman_active": true, "kinetic_energy": "O 86%"}, {"frequency_cm-1": 266, "symmetry": "B1u (∥ c)", "relative_intensity": 0, "raman_active": false, "kinetic_energy": "O 76%, Si 17%"}, {"frequency_cm-1": 266, "symmetry": "B2u (∥ b)", "relative_intensity": 0, "raman_active": false, "kinetic_energy": "O 87%"}, {"frequency_cm-1": 267, "symmetry": "B3u (∥ a)", "relative_intensity": 0, "raman_active": false, "kinetic_energy": "O 77%, Si 19%"}, {"frequency_cm-1": 269, "symmetry": "Ag", "relative_intensity": null, "raman_active": true, "kinetic_energy": "O 73%, Si 20%"}, {"frequency_cm-1": 274, "symmetry": "B1u (∥ c)", "relative_intensity": 0, "raman_active": false, "kinetic_energy": "O 71%"}, {"frequency_cm-1": 275, "symmetry": "B2g", "relative_intensity": null, "raman_active": true, "kinetic_energy": "O 76%, Si 18%"}, {"frequency_cm-1": 283, "symmetry": "B3u (∥ a)", "relative_intensity": 0, "raman_active": false, "kinetic_energy": "O 66%, Si 26%"}, {"frequency_cm-1": 287, "symmetry": "B2u (∥ b)", "relative_intensity": 3, "raman_active": false, "kinetic_energy": "O 65%, Si 23%"}, {"frequency_cm-1": 297, "symmetry": "B3u (∥ a)", "relative_intensity": 0, "raman_active": false, "kinetic_energy": "O 89%"}, {"frequency_cm-1": 300, "symmetry": "Ag", "relative_intensity": null, "raman_active": true, "kinetic_energy": "O 89%"}, {"frequency_cm-1": 306, "symmetry": "Au", "relative_intensity": null, "raman_active": false, "kinetic_energy": "O 69%, Si 25%"}, {"frequency_cm-1": 316, "symmetry": "B3g", "relative_intensity": null, "raman_active": true, "kinetic_energy": "O 90%"}, {"frequency_cm-1": 319, "symmetry": "B1g", "relative_intensity": null, "raman_active": true, "kinetic_energy": "O 88%"}, {"frequency_cm-1": 323, "symmetry": "B2g", "relative_intensity": null, "raman_active": true, "kinetic_energy": "O 87%"}, {"frequency_cm-1": 326, "symmetry": "Au", "relative_intensity": null, "raman_active": false, "kinetic_energy": "O 84%"}, {"frequency_cm-1": 333, "symmetry": "Ag", "relative_intensity": null, "raman_active": true, "kinetic_energy": "O 64%, Si 32%"}, {"frequency_cm-1": 341, "symmetry": "B1u (∥ c)", "relative_intensity": 0, "raman_active": false, "kinetic_energy": "O 54%, Si 40%"}, {"frequency_cm-1": 344, "symmetry": "B3g", "relative_intensity": null, "raman_active": true, "kinetic_energy": "O 85%"}, {"frequency_cm-1": 348, "symmetry": "B2g", "relative_intensity": null, "raman_active": true, "kinetic_energy": "O 58%, Si 39%"}, {"frequency_cm-1": 357, "symmetry": "B2u (∥ b)", "relative_intensity": 13, "raman_active": false, "kinetic_energy": "O 69%, Si 16%"}, {"frequency_cm-1": 365, "symmetry": "B1g", "relative_intensity": null, "raman_active": true, "kinetic_energy": "O 96%"}, {"frequency_cm-1": 372, "symmetry": "B2u (∥ b)", "relative_intensity": 0, "raman_active": false, "kinetic_energy": "O 97%"}, {"frequency_cm-1": 372, "symmetry": "B2g", "relative_intensity": null, "raman_active": true, "kinetic_energy": "O 74%, Si 20%"}, {"frequency_cm-1": 375, "symmetry": "B1g", "relative_intensity": null, "raman_active": true, "kinetic_energy": "O 79%"}, {"frequency_cm-1": 377, "symmetry": "Ag", "relative_intensity": null, "raman_active": true, "kinetic_energy": "O 75%, Si 17%"}, {"frequency_cm-1": 384, "symmetry": "B1u (∥ c)", "relative_intensity": 21, "raman_active": false, "kinetic_energy": "O 73%, Si 23%"}, {"frequency_cm-1": 384, "symmetry": "Au", "relative_intensity": null, "raman_active": false, "kinetic_energy": "O 88%"}, {"frequency_cm-1": 391, "symmetry": "B3g", "relative_intensity": null, "raman_active": true, "kinetic_energy": "O 95%"}, {"frequency_cm-1": 398, "symmetry": "B1u (∥ c)", "relative_intensity": 0, "raman_active": false, "kinetic_energy": "O 60%, Si 37%"}, {"frequency_cm-1": 413, "symmetry": "B3u (∥ a)", "relative_intensity": 22, "raman_active": false, "kinetic_energy": "O 52%, Si 42%"}, {"frequency_cm-1": 414, "symmetry": "B3g", "relative_intensity": null, "raman_active": true, "kinetic_energy": "O 70%, Si 26%"}, {"frequency_cm-1": 416, "symmetry": "B2g", "relative_intensity": null, "raman_active": true, "kinetic_energy": "O 60%, Si 37%"}, {"frequency_cm-1": 416, "symmetry": "B1g", "relative_intensity": null, "raman_active": true, "kinetic_energy": "O 75%, Si 20%"}, {"frequency_cm-1": 418, "symmetry": "B2u (∥ b)", "relative_intensity": 3, "raman_active": false, "kinetic_energy": "O 79%"}, {"frequency_cm-1": 419, "symmetry": "Ag", "relative_intensity": null, "raman_active": true, "kinetic_energy": "O 62%, Si 31%"}, {"frequency_cm-1": 421, "symmetry": "B1u (∥ c)", "relative_intensity": 3, "raman_active": false, "kinetic_energy": "O 82%"}, {"frequency_cm-1": 422, "symmetry": "B3u (∥ a)", "relative_intensity": 13, "raman_active": false, "kinetic_energy": "O 64%, Si 33%"}, {"frequency_cm-1": 425, "symmetry": "B2g", "relative_intensity": null, "raman_active": true, "kinetic_energy": "O 75%, Si 16%"}, {"frequency_cm-1": 427, "symmetry": "Au", "relative_intensity": null, "raman_active": false, "kinetic_energy": "O 80%"}, {"frequency_cm-1": 430, "symmetry": "Ag", "relative_intensity": null, "raman_active": true, "kinetic_energy": "O 67%, Si 26%"}, {"frequency_cm-1": 431, "symmetry": "B1g", "relative_intensity": null, "raman_active": true, "kinetic_energy": "O 70%, Si 15%"}, {"frequency_cm-1": 434, "symmetry": "B3u (∥ a)", "relative_intensity": 1, "raman_active": false, "kinetic_energy": "O 83%, Si 15%"}, {"frequency_cm-1": 458, "symmetry": "B3g", "relative_intensity": null, "raman_active": true, "kinetic_energy": "O 67%, Be 18%"}, {"frequency_cm-1": 461, "symmetry": "Ag", "relative_intensity": null, "raman_active": true, "kinetic_energy": "O 71%, Si 18%"}, {"frequency_cm-1": 464, "symmetry": "B2g", "relative_intensity": null, "raman_active": true, "kinetic_energy": "O 66%, Si 25%"}, {"frequency_cm-1": 465, "symmetry": "B1u (∥ c)", "relative_intensity": 18, "raman_active": false, "kinetic_energy": "O 79%, Si 20%"}, {"frequency_cm-1": 470, "symmetry": "B3u (∥ a)", "relative_intensity": 0, "raman_active": false, "kinetic_energy": "O 59%, Si 26%"}, {"frequency_cm-1": 485, "symmetry": "B2u (∥ b)", "relative_intensity": 2, "raman_active": false, "kinetic_energy": "O 76%, Si 16%"}, {"frequency_cm-1": 487, "symmetry": "B3u (∥ a)", "relative_intensity": 2, "raman_active": false, "kinetic_energy": "O 74%"}, {"frequency_cm-1": 493, "symmetry": "Au", "relative_intensity": null, "raman_active": false, "kinetic_energy": "O 68%, Si 19%"}, {"frequency_cm-1": 495, "symmetry": "B1g", "relative_intensity": null, "raman_active": true, "kinetic_energy": "O 63%, Si 26%"}, {"frequency_cm-1": 506, "symmetry": "Ag", "relative_intensity": null, "raman_active": true, "kinetic_energy": "O 75%, Si 20%"}, {"frequency_cm-1": 507, "symmetry": "B3g", "relative_intensity": null, "raman_active": true, "kinetic_energy": "O 63%, Si 22%"}, {"frequency_cm-1": 524, "symmetry": "B1u (∥ c)", "relative_intensity": 2, "raman_active": false, "kinetic_energy": "O 79%"}, {"frequency_cm-1": 531, "symmetry": "B2g", "relative_intensity": null, "raman_active": true, "kinetic_energy": "O 70%, Si 16%"}, {"frequency_cm-1": 533, "symmetry": "B3u (∥ a)", "relative_intensity": 0, "raman_active": false, "kinetic_energy": "O 76%, Si 23%"}, {"frequency_cm-1": 536, "symmetry": "B1u (∥ c)", "relative_intensity": 0, "raman_active": false, "kinetic_energy": "O 61%, Si 32%"}, {"frequency_cm-1": 542, "symmetry": "B3g", "relative_intensity": null, "raman_active": true, "kinetic_energy": "Be 68%, O 25%", "motion": "stretches Be–O"}, {"frequency_cm-1": 543, "symmetry": "B1g", "relative_intensity": null, "raman_active": true, "kinetic_energy": "Be 83%", "motion": "stretches Be–O"}, {"frequency_cm-1": 562, "symmetry": "Ag", "relative_intensity": null, "raman_active": true, "kinetic_energy": "Be 48%, O 45%", "motion": "stretches Be–O"}, {"frequency_cm-1": 562, "symmetry": "Au", "relative_intensity": null, "raman_active": false, "kinetic_energy": "O 79%, Si 17%"}, {"frequency_cm-1": 564, "symmetry": "B3g", "relative_intensity": null, "raman_active": true, "kinetic_energy": "O 54%, Si 25%, Be 21%"}, {"frequency_cm-1": 564, "symmetry": "B2g", "relative_intensity": null, "raman_active": true, "kinetic_energy": "O 70%, Be 25%"}, {"frequency_cm-1": 574, "symmetry": "B2u (∥ b)", "relative_intensity": 71, "raman_active": false, "kinetic_energy": "O 76%, Si 17%"}, {"frequency_cm-1": 577, "symmetry": "B2g", "relative_intensity": null, "raman_active": true, "kinetic_energy": "O 60%, Be 35%"}, {"frequency_cm-1": 578, "symmetry": "Ag", "relative_intensity": null, "raman_active": true, "kinetic_energy": "O 80%, Be 19%"}, {"frequency_cm-1": 582, "symmetry": "B1u (∥ c)", "relative_intensity": 2, "raman_active": false, "kinetic_energy": "O 82%"}, {"frequency_cm-1": 592, "symmetry": "B3u (∥ a)", "relative_intensity": 0, "raman_active": false, "kinetic_energy": "O 85%"}, {"frequency_cm-1": 599, "symmetry": "B1g", "relative_intensity": null, "raman_active": true, "kinetic_energy": "O 68%, Si 22%"}, {"frequency_cm-1": 607, "symmetry": "B2g", "relative_intensity": null, "raman_active": true, "kinetic_energy": "O 54%, Si 34%"}, {"frequency_cm-1": 642, "symmetry": "Ag", "relative_intensity": null, "raman_active": true, "kinetic_energy": "Si 49%, O 45%"}, {"frequency_cm-1": 661, "symmetry": "B3u (∥ a)", "relative_intensity": 31, "raman_active": false, "kinetic_energy": "Be 63%, O 26%", "motion": "stretches Be–O"}, {"frequency_cm-1": 671, "symmetry": "B1u (∥ c)", "relative_intensity": 9, "raman_active": false, "kinetic_energy": "Be 49%, O 28%, Si 23%"}, {"frequency_cm-1": 715, "symmetry": "B3u (∥ a)", "relative_intensity": 18, "raman_active": false, "kinetic_energy": "O 43%, Si 38%, Be 19%"}, {"frequency_cm-1": 716, "symmetry": "Ag", "relative_intensity": null, "raman_active": true, "kinetic_energy": "O 46%, Si 35%, Be 19%"}, {"frequency_cm-1": 718, "symmetry": "B2u (∥ b)", "relative_intensity": 0, "raman_active": false, "kinetic_energy": "Be 67%, O 27%", "motion": "stretches Be–O"}, {"frequency_cm-1": 718, "symmetry": "B2g", "relative_intensity": null, "raman_active": true, "kinetic_energy": "Si 50%, O 33%, Be 17%"}, {"frequency_cm-1": 729, "symmetry": "Au", "relative_intensity": null, "raman_active": false, "kinetic_energy": "Be 73%, O 18%", "motion": "stretches Be–O"}, {"frequency_cm-1": 736, "symmetry": "Ag", "relative_intensity": null, "raman_active": true, "kinetic_energy": "Si 49%, O 36%"}, {"frequency_cm-1": 736, "symmetry": "B1u (∥ c)", "relative_intensity": 66, "raman_active": false, "kinetic_energy": "Si 42%, O 29%, Be 29%"}, {"frequency_cm-1": 737, "symmetry": "B2u (∥ b)", "relative_intensity": 58, "raman_active": false, "kinetic_energy": "Be 75%", "motion": "stretches Be–O"}, {"frequency_cm-1": 738, "symmetry": "Au", "relative_intensity": null, "raman_active": false, "kinetic_energy": "Be 68%, O 26%", "motion": "stretches Be–O"}, {"frequency_cm-1": 749, "symmetry": "B3u (∥ a)", "relative_intensity": 28, "raman_active": false, "kinetic_energy": "Si 54%, O 33%"}, {"frequency_cm-1": 749, "symmetry": "B2g", "relative_intensity": null, "raman_active": true, "kinetic_energy": "Si 48%, O 45%"}, {"frequency_cm-1": 773, "symmetry": "B1u (∥ c)", "relative_intensity": 46, "raman_active": false, "kinetic_energy": "O 47%, Si 35%, Be 18%"}, {"frequency_cm-1": 785, "symmetry": "Ag", "relative_intensity": null, "raman_active": true, "kinetic_energy": "Be 50%, Si 35%, O 15%", "motion": "stretches Be–O and Si–O"}, {"frequency_cm-1": 793, "symmetry": "B1u (∥ c)", "relative_intensity": 18, "raman_active": false, "kinetic_energy": "Be 45%, O 28%, Si 27%", "motion": "stretches Be–O"}, {"frequency_cm-1": 809, "symmetry": "B2g", "relative_intensity": null, "raman_active": true, "kinetic_energy": "Be 56%, Si 29%", "motion": "stretches Be–O"}, {"frequency_cm-1": 816, "symmetry": "Ag", "relative_intensity": null, "raman_active": true, "kinetic_energy": "Be 61%, Si 21%, O 18%", "motion": "stretches Be–O"}, {"frequency_cm-1": 817, "symmetry": "B3u (∥ a)", "relative_intensity": 71, "raman_active": false, "kinetic_energy": "Be 55%, Si 27%, O 18%", "motion": "stretches Be–O"}, {"frequency_cm-1": 821, "symmetry": "B2g", "relative_intensity": null, "raman_active": true, "kinetic_energy": "Be 57%, Si 25%, O 18%", "motion": "stretches Be–O"}, {"frequency_cm-1": 822, "symmetry": "B3g", "relative_intensity": null, "raman_active": true, "kinetic_energy": "Be 81%", "motion": "stretches Be–O"}, {"frequency_cm-1": 831, "symmetry": "B1g", "relative_intensity": null, "raman_active": true, "kinetic_energy": "Be 80%", "motion": "stretches Be–O"}, {"frequency_cm-1": 836, "symmetry": "B3u (∥ a)", "relative_intensity": 8, "raman_active": false, "kinetic_energy": "Be 52%, Si 29%, O 19%", "motion": "stretches Be–O"}, {"frequency_cm-1": 837, "symmetry": "B1g", "relative_intensity": null, "raman_active": true, "kinetic_energy": "Be 73%, O 18%", "motion": "stretches Be–O"}, {"frequency_cm-1": 838, "symmetry": "B1u (∥ c)", "relative_intensity": 25, "raman_active": false, "kinetic_energy": "Be 56%, Si 26%, O 18%", "motion": "stretches Be–O"}, {"frequency_cm-1": 847, "symmetry": "B3g", "relative_intensity": null, "raman_active": true, "kinetic_energy": "Be 71%, O 21%", "motion": "stretches Be–O"}, {"frequency_cm-1": 859, "symmetry": "B2u (∥ b)", "relative_intensity": 0, "raman_active": false, "kinetic_energy": "Be 76%, O 16%", "motion": "stretches Be–O"}, {"frequency_cm-1": 859, "symmetry": "Au", "relative_intensity": null, "raman_active": false, "kinetic_energy": "Be 75%, O 17%", "motion": "stretches Be–O"}, {"frequency_cm-1": 943, "symmetry": "B3u (∥ a)", "relative_intensity": 33, "raman_active": false, "kinetic_energy": "O 72%, Si 26%", "motion": "stretches Si–O"}, {"frequency_cm-1": 944, "symmetry": "Ag", "relative_intensity": null, "raman_active": true, "kinetic_energy": "O 72%, Si 26%", "motion": "stretches Si–O"}, {"frequency_cm-1": 945, "symmetry": "B2g", "relative_intensity": null, "raman_active": true, "kinetic_energy": "O 74%, Si 26%", "motion": "stretches Si–O"}, {"frequency_cm-1": 946, "symmetry": "B1u (∥ c)", "relative_intensity": 93, "raman_active": false, "kinetic_energy": "O 71%, Si 28%", "motion": "stretches Si–O"}, {"frequency_cm-1": 968, "symmetry": "B1u (∥ c)", "relative_intensity": 36, "raman_active": false, "kinetic_energy": "O 74%, Si 22%", "motion": "stretches Si–O"}, {"frequency_cm-1": 969, "symmetry": "B3u (∥ a)", "relative_intensity": 27, "raman_active": false, "kinetic_energy": "O 77%, Si 21%", "motion": "stretches Si–O"}, {"frequency_cm-1": 970, "symmetry": "Ag", "relative_intensity": null, "raman_active": true, "kinetic_energy": "O 73%, Si 23%", "motion": "stretches Si–O"}, {"frequency_cm-1": 977, "symmetry": "B3u (∥ a)", "relative_intensity": 90, "raman_active": false, "kinetic_energy": "O 72%, Si 26%", "motion": "stretches Si–O"}, {"frequency_cm-1": 978, "symmetry": "B2g", "relative_intensity": null, "raman_active": true, "kinetic_energy": "O 75%, Si 23%", "motion": "stretches Si–O"}, {"frequency_cm-1": 980, "symmetry": "Ag", "relative_intensity": null, "raman_active": true, "kinetic_energy": "O 72%, Si 27%", "motion": "stretches Si–O"}, {"frequency_cm-1": 983, "symmetry": "B1u (∥ c)", "relative_intensity": 10, "raman_active": false, "kinetic_energy": "O 79%, Si 20%", "motion": "stretches Si–O"}, {"frequency_cm-1": 1005, "symmetry": "Au", "relative_intensity": null, "raman_active": false, "kinetic_energy": "O 56%, Si 44%", "motion": "stretches Si–O"}, {"frequency_cm-1": 1005, "symmetry": "B2u (∥ b)", "relative_intensity": 100, "raman_active": false, "kinetic_energy": "O 56%, Si 44%", "motion": "stretches Si–O"}, {"frequency_cm-1": 1027, "symmetry": "B3u (∥ a)", "relative_intensity": 4, "raman_active": false, "kinetic_energy": "O 80%, Si 15%", "motion": "stretches Si–O"}, {"frequency_cm-1": 1029, "symmetry": "Au", "relative_intensity": null, "raman_active": false, "kinetic_energy": "O 60%, Si 40%", "motion": "stretches Si–O"}, {"frequency_cm-1": 1031, "symmetry": "B2u (∥ b)", "relative_intensity": 17, "raman_active": false, "kinetic_energy": "O 59%, Si 40%", "motion": "stretches Si–O"}, {"frequency_cm-1": 1032, "symmetry": "B1g", "relative_intensity": null, "raman_active": true, "kinetic_energy": "O 59%, Si 41%", "motion": "stretches Si–O"}, {"frequency_cm-1": 1035, "symmetry": "B1u (∥ c)", "relative_intensity": 17, "raman_active": false, "kinetic_energy": "O 79%", "motion": "stretches Si–O"}, {"frequency_cm-1": 1036, "symmetry": "B3g", "relative_intensity": null, "raman_active": true, "kinetic_energy": "O 58%, Si 42%", "motion": "stretches Si–O"}, {"frequency_cm-1": 1044, "symmetry": "B2g", "relative_intensity": null, "raman_active": true, "kinetic_energy": "O 83%", "motion": "stretches Si–O"}, {"frequency_cm-1": 1044, "symmetry": "B3g", "relative_intensity": null, "raman_active": true, "kinetic_energy": "O 62%, Si 37%", "motion": "stretches Si–O"}, {"frequency_cm-1": 1044, "symmetry": "Ag", "relative_intensity": null, "raman_active": true, "kinetic_energy": "O 79%", "motion": "stretches Si–O"}, {"frequency_cm-1": 1050, "symmetry": "B1g", "relative_intensity": null, "raman_active": true, "kinetic_energy": "O 62%, Si 38%", "motion": "stretches Si–O"}, {"frequency_cm-1": 1050, "symmetry": "B1u (∥ c)", "relative_intensity": 14, "raman_active": false, "kinetic_energy": "O 70%, Si 20%", "motion": "stretches Si–O"}, {"frequency_cm-1": 1050, "symmetry": "B2g", "relative_intensity": null, "raman_active": true, "kinetic_energy": "O 81%", "motion": "stretches Si–O"}, {"frequency_cm-1": 1052, "symmetry": "B3u (∥ a)", "relative_intensity": 25, "raman_active": false, "kinetic_energy": "O 77%", "motion": "stretches Si–O"}, {"frequency_cm-1": 1057, "symmetry": "Ag", "relative_intensity": null, "raman_active": true, "kinetic_energy": "O 81%", "motion": "stretches Si–O"}, {"frequency_cm-1": 1069, "symmetry": "B2u (∥ b)", "relative_intensity": 95, "raman_active": false, "kinetic_energy": "O 61%, Si 38%", "motion": "stretches Si–O"}, {"frequency_cm-1": 1069, "symmetry": "B3u (∥ a)", "relative_intensity": 3, "raman_active": false, "kinetic_energy": "O 71%, Si 18%", "motion": "stretches Si–O"}, {"frequency_cm-1": 1072, "symmetry": "B2g", "relative_intensity": null, "raman_active": true, "kinetic_energy": "O 68%, Si 21%", "motion": "stretches Si–O and Be–O"}, {"frequency_cm-1": 1082, "symmetry": "Au", "relative_intensity": null, "raman_active": false, "kinetic_energy": "O 60%, Si 40%", "motion": "stretches Si–O"}, {"frequency_cm-1": 1093, "symmetry": "Ag", "relative_intensity": null, "raman_active": true, "kinetic_energy": "O 72%, Si 24%", "motion": "stretches Si–O"}, {"frequency_cm-1": 1100, "symmetry": "B1u (∥ c)", "relative_intensity": 0, "raman_active": false, "kinetic_energy": "O 69%, Si 22%", "motion": "stretches Si–O"}, {"frequency_cm-1": 1108, "symmetry": "B2g", "relative_intensity": null, "raman_active": true, "kinetic_energy": "O 68%, Si 31%", "motion": "stretches Si–O"}, {"frequency_cm-1": 1158, "symmetry": "B3g", "relative_intensity": null, "raman_active": true, "kinetic_energy": "O 64%, Si 34%", "motion": "stretches Si–O"}, {"frequency_cm-1": 1176, "symmetry": "B1g", "relative_intensity": null, "raman_active": true, "kinetic_energy": "O 63%, Si 36%", "motion": "stretches Si–O"}]}, "ground_state": {"method": "r²SCAN", "program": "dft", "energy_above_hull_meV_per_atom": 5, "magnetic_order": "none"}, "notes_on_the_results": {"notes": ["The second strongest line, at 1069 cm⁻¹, is 95% as strong as the strongest, so a small error could make them change places.", "The Born charges, as means over directions and each element's atoms, are 1.12 for Na, 1.88 for Be, 3.02 for Si and −1.67 for O. A line's dipole needn't follow from the mean Born charges, since their principal values run from −2.71 to −1.08 for O.", "The lowest vibration at Γ, at 18 cm⁻¹, is too near zero to tell whether the crystal would distort."]}, "run_times": {"this_property": ["r²SCAN DFPT Γ-point phonons, permittivity and Born charges with their ground state (64 atoms, 12 k-points, further k-points of its own for the field's response): 4.3 min on 16 vCPUs (Intel Xeon)."]}}